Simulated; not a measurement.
{"formula": "Lu(OH)3", "space_group": "R-3", "property": "band gap", "method": {"name": "HSE06, without phonons or spin–orbit coupling, but for the values that name the coupling", "program": "dft"}, "notes": ["The change that spin–orbit coupling makes to the gap is from HSE06 made self-consistent with it.", "Coordinates of k are in the reciprocal axes of the conventional cell."], "structure": {"cell": {"a": 11.621, "c": 7.023}, "sites": [["Lu", "3a", 0, 0, 0], ["Lu", "9e", 0.5, 0, 0], ["O", "18f", 0.0053, 0.1606, 0.1804], ["O", "18f", 0.0534, 0.2757, 0.6054], ["H", "18f", 0.0217, 0.597, 0.6468], ["H", "18f", 0.0751, 0.8806, 0.7397]], "relaxed_in": "r²SCAN", "starting_structure": "a calculated one from the Materials Project"}, "values": {"band_gap_eV": 6.6, "gap_type": "indirect", "valence_top_at": "zone-boundary point k = (0, 1, 0.5)", "conduction_bottom_at": "Γ", "least_direct_gap_eV": 6.66, "least_direct_gap_at": "Γ", "band_gap_with_spin_orbit_eV": 6.56, "least_direct_gap_with_spin_orbit_eV": 6.62}, "ground_state": {"method": "r²SCAN", "program": "dft", "energy_above_hull_meV_per_atom": 0, "band_gap_eV": 5.11, "magnetic_order": "none"}, "notes_on_the_results": {"on_the_method": {"known_error": "In our tests on 19 crystals other than halides to which it gave over 6 eV, HSE06 missed the measured gap, mostly an edge of absorption, by 0.65 eV on average, and was usually too narrow."}}, "run_times": {"this_property": ["HSE06 single point with band energies (28 atoms, 3×3×3 k-mesh, bands at 3 k-points): 40 s on 16 vCPUs (Intel Xeon).", "r²SCAN+SOC single point with band energies (28 atoms, 3×3×3 k-mesh, with a search for the band edges over many further k-points): 5 s on 16 vCPUs (AMD EPYC).", "HSE06+SOC single point with band energies (28 atoms, 3×3×3 k-mesh, bands at 1 k-point): 3.3 min on 32 vCPUs (Intel Xeon).", "Together these used 2.0 vCPU-hours."]}}